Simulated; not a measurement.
{"formula": "SrPt2ZnAl", "space_group": "I-4m2", "property": "vacancy", "of": {"defect": "Al vacancy", "charge": 0}, "method": {"name": "r²SCAN supercell, relaxed in a fixed cell", "program": "dft", "known_error": "In 25 pure metals the vacancy's energy was 0.3 eV from the measured one on average and up to 1.1 eV off; no alloy or metallic compound was checked, and of magnetic compounds only two oxides, whose O vacancies were 0.3 and 0.9 eV too high."}, "notes": ["It is in a supercell of 50 atoms that repeats every 9.4 Å.", "In the compound the chemical potential of Al is at most its element's, and wherever it is lower, the vacancy costs less by as much.", "The values leave out spin–orbit coupling."], "values": {"formation_energy_with_its_atom_put_in_its_element_eV": 2.21, "the_same_with_no_atom_moved_eV": 2.54, "element_as": "fcc Al (space group Fm-3m)", "change_of_net_moment_muB": 0.0}, "structure": {"cell": {"a": 4.193, "c": 11.228}, "sites": [["Sr", "2a", 0, 0, 0], ["Pt", "4e", 0, 0, 0.3781], ["Zn", "2c", 0, 0.5, 0.25], ["Al", "2d", 0, 0.5, 0.75]], "relaxed_in": "r²SCAN", "starting_structure": "a calculated one from the Alexandria database"}, "ground_state": {"method": "r²SCAN", "program": "dft", "energy_above_hull_meV_per_atom": 22, "magnetic_order": "none"}, "notes_on_the_results": {"notes": ["Relaxing moves the nearest atoms: 4 Pt by 0.18 Å outwards; 4 Zn by 0.07 Å inwards on average.", "A learned potential (PET-OMat) gave DFT its first guess, and found no other low minimum by pushing the atoms around this vacancy."]}, "run_times": {"this_property": ["The learned potential PET-OMat, relaxations of a supercell with a vacancy (49 atoms, 1 defect position): 31 s on 16 vCPUs (AMD EPYC).", "r²SCAN relaxation in a fixed cell, 2 runs (18 k-points, 4 steps): 36 s (50 atoms) and 39 s (49 atoms) on 16 vCPUs (AMD EPYC).", "r²SCAN single point, 5 runs: from 24 s (5 atoms, 1,750 k-points) to 3.5 min (49 atoms, 175 k-points) on 16 vCPUs, summing to 7.4 min.", "r²SCAN single point (5 atoms, 180 k-points): 27 s on 4 vCPUs (Intel Xeon).", "Together these used 2.5 vCPU-hours.", "Its runs, timed or not, include those on the perfect crystal, but not any shared ones behind its element's energy."]}}